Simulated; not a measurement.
{"formula": "HfZrCTe", "space_group": "P-3m1", "property": "relaxed structure and formation energy", "method": {"name": "r²SCAN", "program": "dft", "known_error": "On compounds other than oxides and halides in our tests, it missed measured formation enthalpies by 0.06 eV per atom and volumes by 1.6% on average. Its competing phases and elements may have used any of our builds. Put on one zero, their energies agreed within 0.13 meV per atom in nine of ten, but about one magnetic run in fifty ended in another state."}, "notes": ["A learned potential took the relaxation's first steps, and DFT finished it. No distortion of lower symmetry was looked for, except any that an order of spins or orbitals brings, so the crystal may be unstable against one.", "The values with spin–orbit coupling rest on a further run, with no atom moved. All the others leave it out.", "The hull is built from a list of measured and predicted phases of these elements, in the same method. Most of those were relaxed by a learned potential and then loosely by DFT, which in a few left the potential's cell as it was.", "In our tests the cohesive energies of 22 transition metals missed by 0.4 eV per atom on average, and a compound carries its elements' errors in proportion.", "The states at the Fermi level are averaged over about 0.1 eV.", "A label such as C1 counts that element's sites, in the structure's order.", "Our list of phases has no other structure of this formula, so none was compared."], "values": {"formation_energy_eV_per_atom": -0.995, "energy_above_hull_meV_per_atom": 67, "cohesive_energy_eV_per_atom": 6.48, "band_gap_eV": 0.0, "states_at_fermi_level_per_eV_per_atom": 0.2, "unenhanced_sommerfeld_coefficient_mJ_per_K2_per_mol_of_atoms": 0.46, "density_g_per_cm3": 9.5, "volume_Å3_per_atom": 17.89, "magnetic_order": "none", "formation_energy_with_spin_orbit_eV_per_atom": -0.991, "band_gap_with_spin_orbit_eV": 0.0, "states_at_fermi_level_with_spin_orbit_per_eV_per_atom": 0.2, "dimensions_of_bonding": 3, "is_polar": false, "nearest_neighbours_Å": {"Hf–C": 2.34, "Zr–C": 2.36, "Hf–Te": 2.94}, "neighbours": {"Hf": "3 C at 2.34 Å, 3 Te at 2.94 Å and 9 Hf (3 at 3.07 and 6 at 3.54 Å) [HfC₃Te₃ octahedron, angles 74 to 98°]", "Zr": "3 C at 2.36 Å, 3 Te at 2.98 Å and 9 Zr (3 at 3.12 and 6 at 3.54 Å) [ZrC₃Te₃ octahedron, angles 73 to 97°]", "C1": "6 Hf at 2.34 Å", "C2": "6 Zr at 2.36 Å", "Te": "3 Hf at 2.94 Å and 3 Zr at 2.98 Å"}, "lowest_mixture_of_other_formulas": [{"formula": "HfC", "space_group": "Fm-3m", "share_of_atoms": 0.5, "formation_energy_eV_per_atom": -1.086, "structure_is_from": "the Materials Project"}, {"formula": "ZrTe", "space_group": "P-6m2", "share_of_atoms": 0.5, "formation_energy_eV_per_atom": -1.039, "structure_is_from": "the Materials Project"}], "energy_above_that_mixture_meV_per_atom": 67}, "structure": {"cell": {"a": 3.54, "c": 13.191}, "sites": [["Hf", "2d", "1/3", "2/3", 0.0869], ["Zr", "2d", "1/3", "2/3", 0.4109], ["C", "1a", 0, 0, 0], ["C", "1b", 0, 0, 0.5], ["Te", "2d", "1/3", "2/3", 0.7532]], "relaxed_in": "r²SCAN", "before_relaxation": {"source": "a calculated one from the Open Quantum Materials Database", "space_group": "P-3m1", "cell": {"a": 3.535, "c": 13.273}, "sites": [["Hf", "2d", "1/3", "2/3", 0.0869], ["Zr", "2d", "1/3", "2/3", 0.4107], ["C", "1a", 0, 0, 0], ["C", "1b", 0, 0, 0.5], ["Te", "2d", "1/3", "2/3", 0.753]]}}, "notes_on_the_results": {"notes": ["Through its 3 C and 3 Te, Hf shares a face with 1 Zr, edges with 9 Hf, and corners with 3 Hf (Hf–C–Hf 180°) and 6 Zr. Through its 3 C and 3 Te, Zr shares a face with 1 Hf, edges with 9 Zr, and corners with 6 Hf and 3 Zr (Zr–C–Zr 180°).", "The formation energy is relative to hcp Hf, ω-Zr (lower in r²SCAN than its usual form), graphite and trigonal Te.", "No lower state came from starting with parallel spins.", "Its electrons could fill whole bands, but these overlap the next by at least 1.00 eV."]}, "run_times": {"relaxation_and_ground_state": ["The learned potential PET-MAD, first guess at the structure, which DFT may not use (8 atoms): 13 s on 4 vCPUs (AMD EPYC).", "r²SCAN single point, 5 runs (8 atoms): from 11 s (300 k-points, light settings) to 23 s (784 k-points) on 4 vCPUs (Intel Xeon), summing to 81 s.", "r²SCAN relaxation (8 atoms, 324 k-points, 6 steps): 10 s on 16 vCPUs (Intel Xeon).", "r²SCAN single point with band energies (8 atoms, 363 k-points, bands at 211 k-points): 14 s on 16 vCPUs (Intel Xeon).", "r²SCAN single point with density of states (8 atoms, 192 k-points, 1,536-point k-mesh for the density of states): 18 s on 4 vCPUs (Intel Xeon).", "r²SCAN+SOC single point with density of states (8 atoms, 192 k-points, 1,536-point k-mesh for the density of states): 42 s on 16 vCPUs (Intel Xeon).", "Together these used 25 vCPU-minutes."]}}